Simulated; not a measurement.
{"formula": "CuCrTaS4", "space_group": "Imma", "property": "orbital make-up of the electronic states", "method": {"name": "r²SCAN, with Löwdin's projections of the states", "program": "our DFT code", "known_error": "In our tests on 61 crystals, our DFT code and VASP agreed within 0.05 eV on a centre and 1 point on a share nine times in ten, but another choice of orbitals often changes a share by 10 to 60% of itself, and typically moves a centre by 0.1 eV, or by 0.3 for an early metal's d and 0.7 for a metal's p."}, "notes": ["Our DFT code projects the states on free atoms' orbitals, made orthogonal by Löwdin's method, and our own script averages over energy, so counts and shares are approximate.", "A shell's centre is the mean energy of the middle 80% of its filled states, over all its element's atoms, and its marks are the means around their 10% and 90% points. Its count includes its share of the bonds, so a formally empty shell has one too.", "Energies are from the Fermi level, and states are counted down to −12 eV, or −17 for Cr 3d, Ta 5d and S 3p. A shell may have gaps between its marks, so its centre is a mean and needn't be a level. Weight in a distant band can pull a mark far out, and the centre too.", "Densities of states are of both spins, and are converged to about 5%, except beside narrow peaks and in dips. Those at the Fermi level are averaged over about 0.1 eV, so beside a steep edge they take in its tail.", "The rest of the states lies in shells that aren't named, such as most elements' outer s, or in no orbital, as between the atoms. Most metals' empty p shells aren't projected on, so their neighbours' counts and shares take in part of that weight.", "These states are calculated without spin–orbit coupling, which would split Ta 5d.", "The remaining notes are on the crystal's structure and ground state.", "A non-collinear magnetic order, of which none was calculated, may be lower.", "Without a U, r²SCAN can turn an insulating sulfide or selenide with moments into a metal, as r²SCAN did GaV₄S₈ in our tests, though most such metals had no gap in HSE06 either.", "r²SCAN can give a metal moments that are too large, or that the real one lacks, and can choose the wrong order."], "caution": "The crystal's structure or ground state is in some doubt; see the notes after the results.", "values": {"filled_shells": {"Cu 3d": {"electrons_per_atom": 9.7, "centre_eV": -2.83, "lower_mark_eV": -4.9, "upper_mark_eV": -1.7}, "Cr 3d": {"electrons_per_atom": 4.7, "centre_eV": -3.19, "lower_mark_eV": -6.3, "upper_mark_eV": -1.6}, "Ta 5d": {"electrons_per_atom": 3.7, "centre_eV": null, "lower_mark_eV": null, "upper_mark_eV": -0.5}, "S 3p": {"electrons_per_atom": 4.7, "centre_eV": -4.58, "lower_mark_eV": -6.6, "upper_mark_eV": -2.0}}, "states_at_the_fermi_level_per_eV_per_atom": 0.33, "mean_states_per_eV_per_atom_in_ranges_from_the_fermi_level": {"−1.5 to 0 eV": 0.25, "−0.3 to 0 eV": 0.27, "0 to 0.3 eV": 0.45, "0 to 1.5 eV": 0.53}, "shares_at_the_fermi_level_percent": {"Ta 5d": 55, "S 3p": 18, "Cr 3d": 17, "Cu 3d": 3, "the rest": 8}, "states_at_the_fermi_level_per_eV_per_atom_of_its_element": {"Cu 3d": 0.063, "Cr 3d": 0.38, "Ta 5d": 1.25, "S 3p": 0.1}}, "structure": {"cell": {"a": 6.883, "b": 7.23, "c": 9.969}, "sites": [["Cu", "4e", 0, 0.25, 0.628], ["Cr", "4a", 0, 0, 0], ["Ta", "4c", 0.25, 0.25, 0.25], ["S", "8h", 0, 0.0046, 0.2436], ["S", "8i", 0.235, 0.25, 0.0038]], "relaxed_in": "r²SCAN", "starting_structure": "a calculated one from the Alexandria database"}, "ground_state": {"method": "r²SCAN", "program": "our DFT code", "energy_above_hull_meV_per_atom": 46, "magnetic_order": "antiferromagnetic", "kind_of_order_is_decided_in_this_method": false}, "notes_on_the_results": {"notes": ["Part of Ta 5d lies far down, among the s bands, which pull its lower mark down to −10.9 eV, and can pull its centre too, which comes out at −4.36 eV, so neither is given as a value.", "Within 1.5 eV of the Fermi level the density of states, per eV and atom and averaged over about 0.1 eV, is highest (0.63) at the lower end of that range. Within 1.5 eV of the Fermi level it is lowest (0.055) at −0.80 eV.", "The remaining notes are on the crystal's structure and ground state.", "The magnetic order is undecided, since the lowest states are too close to rank with confidence.", "In its magnetic order, a distortion strains the crystal by up to 0.2%, which is averaged out in the structure that is given."]}, "run_times": {"this_property": ["Our DFT code, r²SCAN single point with density of states (28 atoms, 6×6×6 k-mesh, 11×11×11 k-mesh for the density of states, spin-polarised): 5.1 min on 16 vCPUs (AMD EPYC)."]}}